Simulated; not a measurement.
{"formula": "CdSc2Se4", "space_group": "Fd-3m", "property": "point defect", "of": {"defect": "Sm on Cd's site"}, "method": {"name": "r²SCAN+rVV10 supercell at one k-point, searched from several starting structures in PBEsol, corrected for its size, and set against HSE06's band edges, with the 4f electrons of Sm held in the core, as many as Sm³⁺ has", "program": "VASP 6.6.1, with our DFT code for the band edges and the permittivity, and pydefect 0.10.1 for the correction", "known_error": "This sort of defect wasn't checked systematically, but donors' levels deeper than 0.1 eV were 0.4 eV from measured ones on average, and anion vacancies' 0.6 eV; any level at which the 4f shell of Sm gains or loses an electron is missing, and so is any charge that needs one; formation energies were 0.5 eV off for Schottky and Frenkel pairs, nearly all in halides, and a like calculation of neutral oxygen vacancies was 0.8 eV off."}, "notes": ["Charges from +1 to −1 were calculated, in a supercell of 56 atoms whose images lie 11.2 Å apart. There, at one mean-value k-point, away from Γ, VASP relaxed ten defect structures with PBEsol, and then, with r²SCAN+rVV10, the best at each charge that the defect held. A relaxation stops, often at its first step in the second functional, once it is predicted to gain under 4 meV more in the first or 8 meV in the second, and that gain is counted. One that runs out of steps may have up to 50 meV left. The size correction (after Kumagai and Oba) uses a static permittivity of 15.5.", "The competing phases have Sm only as trivalent, so a real phase with another valence could raise the defect's least cost.", "Only the nearest neighbours are listed, so longer bonds may be left out."], "caution": "Some of these results are doubtful; see the notes after them.", "structure": {"origin_choice": 2, "cell": {"a": 11.229}, "sites": [["Cd", "8a", 0.125, 0.125, 0.125], ["Sc", "16d", 0.5, 0.5, 0.5], ["Se", "32e", 0.2596, 0.2596, 0.2596]], "relaxed_in": "r²SCAN+rVV10", "starting_structure": "a calculated one from the Materials Project"}, "values": {"host_band_gap_eV": 1.36, "stable_charges": [1, 0], "transition_levels": [{"charges": "+1/0", "above_valence_band_eV": 1.34, "below_conduction_band_eV": 0.01, "kind": "shallow donor"}], "formation_energy_with_fermi_level_at_valence_band_top_eV": {"+1": -0.06, "0": 1.28}, "formation_energy_with_fermi_level_in_mid_gap_eV": 0.62, "growth_for_these_energies": {"favours_the_defect": "most", "chemical_potentials_from_elements_at_0_K_eV": {"Sm": -3.42, "Cd": 0.0}, "in_equilibrium_with": ["elemental Cd", "solid Sc₂Se₃ from the Materials Project", "solid SmScSe₃ (structure by analogy)"]}}, "ground_state": {"method": "r²SCAN+rVV10", "program": "our DFT code", "energy_above_hull_meV_per_atom": 0, "magnetic_order": "none"}, "notes_on_the_results": {"notes": ["Aligned by the mean electrostatic potential, HSE06's valence-band top lies 0.23 eV below r²SCAN+rVV10's, and its conduction-band bottom 0.27 eV above r²SCAN+rVV10's, whose gap is 0.86 eV with the supercell's settings. Unless it is said below, a deep level stays put while those edges move, so its depth changes by that edge's shift.", "The level (+1/0) is shallow: no deeper state of its electron was found by a search that began in PBEsol, and a hydrogen-like model with a calculated band mass of 0.25 free-electron masses binds it by roughly 0.014 eV.", "At a charge of +1, it has 4 Se at 2.72 Å, where Cd had 4 Se at 2.62 Å.", "The 4f electrons of Sm are held in the core, so any band edge, level or trapping that they would bring is left out. At a charge of −1 the extra electrons spread widely from each of the search's usual starting structures that settled in PBEsol, whose conduction band lies too low. So four distorted starting structures were relaxed again at a k-point where that band lies 0.71 eV higher. None gave a settled structure with those electrons localised in the gap. A DX centre isn't ruled out.", "With the Fermi level less than 0.06 eV above the valence-band top its energy is below zero, so it would form until it had pushed the Fermi level back.", "The remaining notes are on the crystal's structure and ground state.", "At its size, the gap in r²SCAN+rVV10 is typically 20 to 40% too narrow, by our tests, and can be under half the real one."]}, "run_times": {"this_property": ["Our DFT code, r²SCAN single point, 2 runs (14 atoms): 6 s (3×3×3 k-mesh) and 10 s (5×5×5 k-mesh) on 4 vCPUs (AMD EPYC).", "Our DFT code, r²SCAN single point with band energies, 2 runs (14 atoms, 4×4×4 k-mesh): 10 s (bands at 2 k-points) and 20 s (bands at 32 k-points) on 4 vCPUs (AMD EPYC).", "Our DFT code, HSE06 single point (14 atoms, 4×4×4 k-mesh): 33 s on 16 vCPUs (AMD EPYC 9R45).", "Our DFT code, r²SCAN single point with band energies (14 atoms, 4×4×4 k-mesh, bands at 4 k-points): 5 s on 4 vCPUs (AMD EPYC 9R45).", "Our DFT code, r²SCAN DFPT Γ-point phonons, permittivity and Born charges with their ground state (14 atoms, 4×4×4 k-mesh, 6×6×6 k-mesh for the density and further k-points of its own for the field's response): 2.4 min on 4 vCPUs (Intel Xeon 6975P-C).", "pydefect, finite-size charge corrections, 9 runs: 2 to 3 s each on 4 vCPUs, summing to 19 s.", "Its runs, timed or not, include those on the perfect crystal, and any on an element, but not those behind its hull of competing phases."]}}